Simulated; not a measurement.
{"formula": "C5H5Cl2Ru", "space_group": "C2/c", "property": "refractive index and optical absorption", "method": {"name": "r²SCAN+rVV10 by independent particles, moved to HSE06's gap, without excitons, local fields, phonons or spin–orbit coupling", "program": "dft", "known_error": "In our tests on three crystals of molecules or rare-gas atoms the refractive index was 6 to 9% too high, partly because their relaxed cells are denser than the measured ones."}, "notes": ["The onsets rest on HSE06's gap, which is too narrow in such crystals, and leave out excitons, which lower a real edge and so take back much of that error, or reverse it. In our two tests, that gap lay 0.3 and 0.4 eV above the measured edge of absorption."], "caution": "The crystal's structure or ground state is in some doubt; see the notes after the results.", "structure": {"cell": {"a": 7.024, "b": 12.406, "c": 14.377, "beta": 99.04}, "sites": [["Ru", "8f", 0.1353, 0.035, 0.3308], ["C", "8f", 0.1057, 0.2078, 0.3557], ["C", "8f", 0.1002, 0.3799, 0.6186], ["C", "8f", 0.1229, 0.1564, 0.4452], ["C", "8f", 0.197, 0.3968, 0.5392], ["C", "8f", 0.2235, 0.3143, 0.6841], ["H", "8f", 0.014, 0.258, 0.1737], ["H", "8f", 0.0157, 0.1561, 0.4918], ["H", "8f", 0.0414, 0.4091, 0.8737], ["H", "8f", 0.1449, 0.4464, 0.479], ["H", "8f", 0.1916, 0.2839, 0.7504], ["Cl", "8f", 0.1823, 0.0387, 0.6848], ["Cl", "8f", 0.2413, 0.1328, 0.9022]], "relaxed_in": "r²SCAN+rVV10", "starting_structure": "a measured one from the Crystallography Open Database"}, "values": {"refractive_index_at_long_wavelengths": 2.03, "electronic_permittivity": 4.1, "refractive_index_at_589_nm": 2.18, "refractive_index_at_589_nm_by_polarisation": {"at 35° from a": 1.91, "along b": 2.15, "at 44° from c": 2.46}, "birefringence_at_long_wavelengths": 0.327, "birefringence_at_589_nm": 0.546, "abbe_number": null, "onset_of_direct_absorption_at_1_per_μm_eV": 2.21, "onset_above_band_gap_eV": 0.01, "onset_of_direct_absorption_at_10_per_μm_eV": 3.35, "direct_absorption_at_589_nm_per_μm": 0, "efficiency_of_an_ideal_solar_cell_0.5_μm_thick_by_direct_absorption_percent": 11.4}, "ground_state": {"method": "r²SCAN+rVV10", "program": "dft", "energy_above_hull_meV_per_atom": 145, "magnetic_order": "none"}, "notes_on_the_results": {"notes": ["Every transition is moved up by 1.06 eV, which makes the least direct gap 2.21 eV, as in HSE06. That is also its band gap.", "The transition across r²SCAN+rVV10's least direct gap, at Γ, is weak: its Kane energy 2|p|²/m is 0.03 eV, as a mean over polarisations. That is summed over the 2 transitions within about 0.03 eV of the lowest. No transition at that point up to 3.0 eV higher has a mean Kane energy of 1 eV.", "The polarisations' onsets lie close together: their spread, from where one reaches 1 per μm to where all do, is 0.04 eV.", "Up to 9 eV, the mean ε₂, smoothed by 0.1 eV, has 5 peaks, of which the lowest in energy and the most prominent are 0.51 at 2.3 eV, 6.0 at 3.4 eV, 4.6 at 6.4 eV and 3.6 at 7.9 eV.", "The mean index rises by 0.0857 from 656 to 486 nm, for an Abbe number of 13.8, which doesn't count, since the crystal absorbs at or near those wavelengths.", "Sunlight (AM1.5G) offers 10.5 mA/cm² above the band gap of 2.21 eV, of which a film 500 nm thick on a mirror, with no reflection at its front, absorbs 6.5. With only the radiative loss of a perfect absorber with that gap, a film's efficiency would be 11.4%.", "The remaining notes are on the crystal's structure and ground state.", "In our tests on crystals of molecules, so narrow a gap in r²SCAN+rVV10 was typically 25 to 40% narrower than HSE06's."]}, "run_times": {"this_property": ["HSE06 single point with band energies (52 atoms, 30 k-points, bands at 7 k-points): 60 s on 32 vCPUs (Intel Xeon).", "r²SCAN+rVV10 single point with independent-particle optics (52 atoms, 30 k-points, 270 bands, k·p interpolation between the k-points): 52 s on 16 vCPUs (AMD EPYC).", "r²SCAN+rVV10 single point with independent-particle optics (52 atoms, 30 k-points, 1 k-point for the optics, 84 empty bands): 31 s on 16 vCPUs (AMD EPYC).", "Together these used 54 vCPU-minutes."]}}